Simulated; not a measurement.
{"formula": "MoCo8", "space_group": "I4/mmm", "property": "orbital make-up of the electronic states", "method": {"name": "r²SCAN, with Löwdin's projections of the states", "program": "our DFT code", "known_error": "In our tests on 61 crystals, our DFT code and VASP agreed within 0.05 eV on a centre and 1 point on a share nine times in ten, but another choice of orbitals often changes a share by 10 to 60% of itself, and typically moves a centre by 0.1 eV, or by 0.3 for an early metal's d and 0.7 for a metal's p."}, "notes": ["Our DFT code projects the states on free atoms' orbitals, made orthogonal by Löwdin's method, and our own script averages over energy, so counts and shares are approximate.", "A shell's centre is the mean energy of the middle 80% of its filled states, over all its element's atoms, and its marks are the means around their 10% and 90% points. Its count includes its share of the bonds, so a formally empty shell has one too.", "Energies are from the Fermi level, and states are counted down to −12 eV, or −17 for Mo 4d. A shell may have gaps between its marks, so its centre is a mean and needn't be a level. Weight in a distant band can pull a mark far out, and the centre too.", "Densities of states are of both spins, and are converged to about 5%, except beside narrow peaks and in dips. Those at the Fermi level are averaged over about 0.1 eV, so beside a steep edge they take in its tail.", "The rest of the states lies in shells that aren't named, such as most elements' outer s, or in no orbital, as between the atoms. Most metals' empty p shells aren't projected on, so their neighbours' counts and shares take in part of that weight.", "The remaining notes are on the crystal's structure and ground state.", "r²SCAN puts the magnetic metals Cr, Fe and Co too low in energy beside many of their compounds, so one that has been made can seem unstable, most of all where that element is among its competing phases.", "r²SCAN can give a metal moments that are too large, or that the real one lacks, and can choose the wrong order."], "values": {"filled_shells": {"Mo 4d": {"electrons_per_atom": 5.5, "centre_eV": -3.28, "lower_mark_eV": -5.6, "upper_mark_eV": -0.4}, "Co 3d": {"electrons_per_atom": 7.7, "centre_eV": -2.88, "lower_mark_eV": -4.9, "upper_mark_eV": -1.0}}, "states_at_the_fermi_level_per_eV_per_atom": 0.98, "mean_states_per_eV_per_atom_in_ranges_from_the_fermi_level": {"−1.5 to 0 eV": 1.04, "−0.3 to 0 eV": 0.86, "0 to 0.3 eV": 1.17, "0 to 1.5 eV": 1.2}, "shares_at_the_fermi_level_percent": {"Co 3d": 66, "Mo 4d": 23, "the rest": 10}, "states_at_the_fermi_level_per_eV_per_atom_of_its_element": {"Mo 4d": 2.04, "Co 3d": 0.73}}, "structure": {"cell": {"a": 7.566, "c": 3.562}, "sites": [["Mo", "2a", 0, 0, 0], ["Co", "8h", 0.3289, 0.3289, 0], ["Co", "8i", 0.3388, 0, 0]], "relaxed_in": "r²SCAN", "starting_structure": "a calculated one from the Alexandria database"}, "ground_state": {"method": "r²SCAN", "program": "our DFT code", "energy_above_hull_meV_per_atom": 143, "magnetic_order": "ferromagnetic"}, "notes_on_the_results": {"notes": ["Within 1.5 eV of the Fermi level the density of states, per eV and atom and averaged over about 0.1 eV, is highest (1.79) at the lower end of that range. Within 1.5 eV of the Fermi level it is lowest (0.61) at −0.60 eV."]}, "run_times": {"this_property": ["Our DFT code, r²SCAN single point with density of states (9 atoms, 11×11×11 k-mesh, 20×20×20 k-mesh for the density of states, spin-polarised): 2.4 min on 16 vCPUs (Intel Xeon)."]}}